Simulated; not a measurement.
{"subject": "Diffusion of one Sb adatom at an A step (with a square microfacet) of Ag(111)", "series": ["Adatoms at an A step (with a square microfacet) of Ag(111), in which the adatom changes", "Sb adatoms at an A step (with a square microfacet) of metals' close-packed faces, in which the substrate's metal changes"], "substrate": "The cell has Ag₈₀ and one adatom, in 11.53 × 11.89 Å at 90°, and is 24.9 Å high. It was cut from the fcc crystal (a = 4.077 Å in r²SCAN+rVV10), with close-packed rows along x, and its lowest 40 atoms are held. The slab is the vicinal (3 2 2) face, whose straight steps have no kinks and lie only four or five rows apart. The clean slab was relaxed in each semilocal method, also from one random shake, which found nothing lower by over 0.02 eV. No other reconstruction was tried, whatever the real face does.", "method": {"r²SCAN+rVV10": "Plane-wave PAW in the DFT code, with a cutoff of 450 eV (the middle of a smooth one), 3 × 3 k-points centred on Γ, Gaussian smearing of 0.15 eV extrapolated to zero, and a dipole correction. Sites and saddles were run without spin, unless a test of each found a lower magnetic state. Each site and saddle is converged to 0.03 eV/Å on DFT's own forces, and each saddle's DFT curvature along its path is negative or nearly zero, unless a doubt says otherwise. Forces had an SCF tolerance of 1e-6 eV an atom, which is looser than the default. Each energy had the default, and the program's search for lower electronic states.", "PBEsol": "Converged in the same way at its own lattice constant (-0.6%), with a cutoff of 420 eV. Its points began at r²SCAN+rVV10's, and it had no search of its own for other sites or paths.", "RPBE": "Converged in the same way at its own lattice constant (+3.3%), with a cutoff of 420 eV. Its points began at r²SCAN+rVV10's, and it had no search of its own for other sites or paths.", "search": "The learned potential PET-MAD-S v1.6.0, corrected to this case's 24 r²SCAN+rVV10 points, proposed the structures. From 19 unlike places it found 3 sites and traced 3 paths between sites, and 2 exchanges with one surface atom, of which DFT followed the lowest if it came within about 0.6 eV of the hops. Every energy here is DFT's, but which sites a saddle joins, and the stability of each point in other directions, rest on that corrected potential.", "left_out": "The energies have no zero-point or thermal part, and no spin–orbit coupling. The cell is neutral, and the surface has no defects but those named."}, "known_errors": ["Against 5 measured barriers along steps, r²SCAN+rVV10's median error is 35% (0.27 eV), and against 10 measured Ehrlich–Schwoebel barriers it is 0.15 eV (120% of their mean size), with 0.68 eV the worst. PBEsol's are 39% and 136%, and RPBE's 30% and 98%. Always guessing the median measured value would err by 18% and 0.05 eV (44%), so both miss our marks. It was noticed afterwards that one measured descent probably counts from a trap at the step's brink. Counted so, r²SCAN+rVV10's median error falls to 0.10 eV (85%), which still misses. Real steps have kinks, at which descent can be easier. On flat faces, mostly of metals, r²SCAN+rVV10's barriers have a median error of 26% against 87 measurements, which misses our mark of 20%.", "Against 26 measured adsorption energies of metal atoms, nearly all on metals, r²SCAN+rVV10's median error is 26% (0.53 eV; always guessing the measured median gives 15%), and it binds too strongly in 21. That misses our mark of 10%.", "A harder search from other starts, begun on another potential, was made for 7 random cases of this sort (1 slower one had not ended, and may do worse). It changed none of 27 barriers by over 0.03 eV, and 1 more had a value in only one of the searches. Rearranged structures are only met by chance, and it met one over 0.1 eV below the usual search's lowest in none of those cases.", "In 4 random cases at steps, one more layer with a finer k-mesh and more vacuum changed barriers by a mean of 0.02 eV (4% of their mean size) and at most 0.05 eV, and adsorption energies by a mean of 0.01 eV (1% or less of their mean size) and at most 0.01 eV. It changed one case's Ehrlich–Schwoebel barriers by more, from +0.09 to -0.06 eV by a hop, and from -0.07 to -0.16 by exchange. Wider terraces weren't tried. "], "meanings": "An adsorption energy is from the clean slab and the free atom, and is negative where the atom binds. The terrace's hop runs along the step, between the first and second rows behind the edge's own. A barrier for descending counts from the lowest site at the brink, or from the terrace's if the brink has none. An Ehrlich–Schwoebel barrier is the descent's saddle less that of the terrace's hop. In an exchange the adatom takes the place of an atom of the edge, and pushes it out to the step's foot. Exchange on the terrace and along the foot isn't covered, though on some (100) faces it is the terrace's easier move.", "energies_eV": {"barrier for hopping on the terrace": {"r²SCAN+rVV10": 0.082, "PBEsol": 0.082, "RPBE": 0.064}, "barrier for hopping along the step's foot": {"r²SCAN+rVV10": 0.398, "PBEsol": 0.432, "RPBE": 0.369}, "barrier for descending by a hop": {"r²SCAN+rVV10": 0.671, "PBEsol": 0.673, "RPBE": 0.602}, "Ehrlich–Schwoebel barrier, by a hop": {"r²SCAN+rVV10": 0.494, "PBEsol": 0.496, "RPBE": 0.421}, "barrier for descending by exchange": {"r²SCAN+rVV10": 0.064, "PBEsol": 0.079, "RPBE": 0.05}, "Ehrlich–Schwoebel barrier, by exchange": {"r²SCAN+rVV10": -0.112, "PBEsol": -0.098, "RPBE": -0.131}, "energy at the step's foot, from the terrace": {"r²SCAN+rVV10": -0.874, "PBEsol": -0.887, "RPBE": -0.677}, "adsorption energy at the step's foot": {"r²SCAN+rVV10": -3.636, "PBEsol": -3.915, "RPBE": -2.772}}, "agreement_between_methods": ["The barrier for hopping along the step's foot spans 0.063 eV among these 3 methods, or 16% of their mean size.", "The adsorption energy at the step's foot spans 1.143 eV among these 3 methods, or 33% of their mean size.", "Of descent by a hop and descent by exchange, descent by exchange is lower in r²SCAN+rVV10, PBEsol and RPBE.", "They agree on the sign of each energy that more than one of them gives."], "rates_per_second": {"about": "At 25, 100, 250 and 400 °C, for crossing one copy of that saddle from the site that its barrier counts from, by transition-state theory with no tunnelling or recrossing. Every method takes r²SCAN+rVV10's prefactors, which treat the adatom alone, on a held slab, as a quantum harmonic oscillator. The prefactors haven't been checked against measurements, and an error of 0.1 eV in a barrier changes a rate 49-fold at 25 °C and 5.6-fold at 400 °C.", "hopping on the terrace": {"prefactor": "1.9e12, 1.9e12, 1.9e12, 1.9e12 (from vibrations of 2.1, 2.1 and 4.2 THz at the site, and 2.4 and 4.1 THz across the saddle)", "note": "The barrier is under 3 kT from 25 °C in RPBE, and from 100 °C in r²SCAN+rVV10 and PBEsol. The motion is then no longer by separate hops, and the rate is only a scale.", "r²SCAN+rVV10": "7.7e10, 1.5e11, 3.0e11, 4.5e11", "PBEsol": "7.7e10, 1.5e11, 3.0e11, 4.5e11", "RPBE": "1.5e11, 2.5e11, 4.5e11, 6.2e11", "fastest_over_slowest": "2, 1.8, 1.5, 1.4"}, "hopping along the step's foot": {"prefactor": "2.5e12, 2.4e12, 2.4e12, 2.4e12 (from vibrations of 2.3, 2.8 and 3.4 THz at the site, and 2.5 and 3.8 THz across the saddle)", "r²SCAN+rVV10": "4.6e5, 1.0e7, 3.6e8, 2.6e9", "PBEsol": "1.2e5, 3.6e6, 1.7e8, 1.4e9", "RPBE": "1.4e6, 2.5e7, 6.8e8, 4.2e9", "fastest_over_slowest": "12, 7.1, 4, 3"}, "descending by a hop": {"prefactor": "1.5e12, 1.5e12, 1.5e12, 1.5e12 (from vibrations of 1.5, 3.0 and 4.0 THz at the site, and 3.2 and 4.0 THz across the saddle)", "r²SCAN+rVV10": "6.6e0, 1.3e3, 5.0e5, 1.4e7", "PBEsol": "6.1e0, 1.2e3, 4.8e5, 1.3e7", "RPBE": "9.8e1, 1.1e4, 2.3e6, 4.5e7", "fastest_over_slowest": "16, 9.1, 4.8, 3.4"}, "descending by exchange": {"prefactor": "1.9e12, 1.9e12, 1.9e12, 1.9e12 (assumed to be that for hopping on the terrace, so these rates may be tenfold off or more)", "note": "The barrier is under 3 kT from 25 °C in r²SCAN+rVV10 and RPBE, and from 100 °C in PBEsol. The motion is then no longer by separate hops, and the rate is only a scale.", "r²SCAN+rVV10": "1.5e11, 2.5e11, 4.5e11, 6.2e11", "PBEsol": "8.6e10, 1.6e11, 3.2e11, 4.8e11", "RPBE": "2.7e11, 3.9e11, 6.1e11, 7.8e11", "fastest_over_slowest": "3.1, 2.5, 1.9, 1.6"}}, "sites_and_saddles_in_r²SCAN+rVV10": {"terrace site": {"nearest_neighbours_A": "2 Ag at 2.69, 1 Ag at 2.70", "distance_beyond_the_edge's_row_A": -4.05, "height_over_the_edge's_row_A": 2.12, "most_displaced_atom_of_the_slab": "Ag, by 0.16 Å", "adatom's_Bader_charge_e": 0.03, "adatom's_Hirshfeld_moment_muB": 0.0, "change_in_the_work_function_eV": 0.14, "atoms_around_the_adatom_A": "Sb 0.00 0.00 0.00; Ag 0.01 -2.13 -1.64; Ag -1.53 0.46 -2.17; Ag 1.54 0.45 -2.17; Ag 0.01 2.83 -2.58; Ag -2.86 -1.99 -1.63; Ag 2.88 -1.99 -1.63"}, "saddle on the terrace": {"energy_over_the_terrace_site_eV": 0.082, "nearest_neighbours_A": "1 Ag at 2.66, 1 Ag at 2.67, 1 Ag at 2.80", "distance_beyond_the_edge's_row_A": -3.4, "height_over_the_edge's_row_A": 2.15, "most_displaced_atom_of_the_slab": "Ag, by 0.18 Å", "adatom's_Bader_charge_e": 0.03, "adatom's_Hirshfeld_moment_muB": 0.0, "change_in_the_work_function_eV": 0.15, "adatom's_rough_share_of_the_motion_along_the_path": 0.69, "atoms_around_the_adatom_A": "Sb 0.00 0.00 0.00; Ag 1.23 -1.48 -1.84; Ag -0.38 1.16 -2.38; Ag -1.76 -1.32 -1.72; Ag 2.51 1.04 -2.23; Ag -0.32 -3.78 -1.41; Ag -3.23 1.08 -2.31"}, "site at the brink": {"energy_over_the_terrace_site_eV": -0.094, "nearest_neighbours_A": "1 Ag at 2.64, 1 Ag at 2.67, 1 Ag at 2.86, 1 Ag at 3.02", "distance_beyond_the_edge's_row_A": -1.05, "height_over_the_edge's_row_A": 1.93, "most_displaced_atom_of_the_slab": "Ag, by 0.56 Å", "adatom's_Bader_charge_e": 0.01, "adatom's_Hirshfeld_moment_muB": 0.0, "change_in_the_work_function_eV": 0.24, "atoms_around_the_adatom_A": "Sb 0.00 0.00 0.00; Ag 0.64 -1.94 -1.67; Ag -1.06 1.17 -2.15; Ag 1.85 0.94 -1.97; Ag -2.25 -1.30 -1.55; Ag 3.42 -1.43 -1.65"}, "saddle of the descent by a hop": {"energy_over_the_terrace_site_eV": 0.576, "nearest_neighbours_A": "2 Ag at 2.58", "distance_beyond_the_edge's_row_A": 1.03, "height_over_the_edge's_row_A": 1.73, "most_displaced_atom_of_the_slab": "Ag, by 0.18 Å", "adatom's_Bader_charge_e": 0.06, "adatom's_Hirshfeld_moment_muB": 0.41, "cell's_moment_muB": 0.33, "change_in_the_work_function_eV": 0.3, "adatom's_rough_share_of_the_motion_along_the_path": 0.93, "atoms_around_the_adatom_A": "Sb 0.00 0.00 0.00; Ag -1.61 0.62 -1.92; Ag 1.61 0.62 -1.92; Ag 0.00 2.99 -2.21; Ag -1.44 -1.56 -3.70; Ag 1.44 -1.56 -3.70"}, "saddle of the descent by exchange": {"energy_over_the_terrace_site_eV": -0.03, "nearest_neighbours_A": "1 Ag at 2.64, 1 Ag at 2.69, 1 Ag at 2.82, 1 Ag at 2.90", "distance_beyond_the_edge's_row_A": -0.72, "height_over_the_edge's_row_A": 1.62, "most_displaced_atom_of_the_slab": "Ag, by 1.25 Å, with its neighbours 1 Ag at 2.61, 1 Sb at 2.64, 1 Ag at 2.72, 1 Ag at 2.93, 1 Ag at 3.12 Å", "adatom's_Bader_charge_e": 0.0, "adatom's_Hirshfeld_moment_muB": 0.0, "change_in_the_work_function_eV": 0.19, "adatom's_rough_share_of_the_motion_along_the_path": 0.3, "atoms_around_the_adatom_A": "Sb 0.00 0.00 0.00; Ag -0.89 -2.12 -1.29; Ag 1.17 1.51 -1.90; Ag -1.74 1.35 -1.77; Ag 2.38 -0.98 -1.35; Ag -3.36 -0.98 -1.37; Ag 1.07 -0.80 -3.79"}, "site at the step's foot": {"energy_over_the_terrace_site_eV": -0.874, "nearest_neighbours_A": "2 Ag at 2.80, 2 Ag at 2.82, 1 Ag at 2.85", "distance_beyond_the_edge's_row_A": 2.47, "height_over_the_edge's_row_A": 0.01, "most_displaced_atom_of_the_slab": "Ag, by 0.10 Å", "adatom's_Bader_charge_e": -0.02, "adatom's_Hirshfeld_moment_muB": 0.0, "change_in_the_work_function_eV": 0.13, "atoms_around_the_adatom_A": "Sb 0.00 0.00 0.00; Ag -1.51 0.19 -2.35; Ag 1.52 0.19 -2.35; Ag -1.48 2.36 -0.44; Ag 1.48 2.36 -0.44; Ag 0.00 -2.24 -1.77; Ag 0.00 2.65 -2.88; Ag -2.89 -2.25 -1.85; Ag 2.90 -2.25 -1.85"}, "saddle along the step's foot": {"energy_over_the_terrace_site_eV": -0.476, "nearest_neighbours_A": "1 Ag at 2.69, 1 Ag at 2.83, 2 Ag at 2.85", "distance_beyond_the_edge's_row_A": 3.01, "height_over_the_edge's_row_A": -0.06, "most_displaced_atom_of_the_slab": "Ag, by 0.24 Å", "adatom's_Bader_charge_e": -0.02, "adatom's_Hirshfeld_moment_muB": 0.0, "change_in_the_work_function_eV": 0.13, "adatom's_rough_share_of_the_motion_along_the_path": 0.87, "atoms_around_the_adatom_A": "Sb 0.00 0.00 0.00; Ag 0.00 0.78 -2.57; Ag 0.00 2.79 -0.49; Ag 1.45 -1.68 -1.79; Ag -1.45 -1.68 -1.79; Ag 2.89 0.73 -2.31; Ag -2.89 0.73 -2.31; Ag 2.89 2.90 -0.50; Ag -2.89 2.90 -0.50"}}, "clean_surface": {"work_function_eV": {"r²SCAN+rVV10": 4.37, "PBEsol": 4.47, "RPBE": 4.13}}, "free_atom": {"moment_muB": {"r²SCAN+rVV10": 3.0, "PBEsol": 3.0, "RPBE": 3.0}}, "run_times": ["r²SCAN+rVV10 relaxation of a bulk metal in the DFT code (1 atoms): 8 s on 8 vCPUs (AMD EPYC).", "r²SCAN+rVV10 relaxation of a clean slab (80 atoms): 582 s on 16 vCPUs (AMD EPYC).", "search for sites and paths on the learned potential PET-MAD-S v1.6.0 (81 atoms): 237 s on 8 vCPUs (Intel Xeon).", "r²SCAN+rVV10 single points that steer the search in the DFT code, 4 runs (81 atoms): 16 to 24 s each on one H100.", "search for sites and paths on the learned potential PET-MAD-S v1.6.0, corrected to the DFT points so far, 2 runs (81 atoms): 352 to 600 s each on 8 vCPUs (AMD EPYC, Intel Xeon).", "r²SCAN+rVV10 points that settle a minimum, and its search for lower states, in the DFT code, 3 runs (81 atoms): 39 to 47 s each on one H100.", "r²SCAN+rVV10 points that settle a saddle, and its search for lower states, in the DFT code, 4 runs (81 atoms): 43 to 61 s each on one H100.", "r²SCAN+rVV10 single point of a clean slab, with the search for lower states, in the DFT code (80 atoms): 479 s on 16 vCPUs (AMD EPYC).", "r²SCAN+rVV10 states of a free atom in the DFT code (1 atoms): 40 s on 8 vCPUs (AMD EPYC).", "r²SCAN+rVV10 single points for the adatom's vibrations in the DFT code, 6 runs (81 atoms): 26 to 44 s each on one H100.", "PBEsol relaxation of a bulk metal in the DFT code (1 atoms): 8 s on 8 vCPUs (AMD EPYC).", "PBEsol relaxation of a clean slab, 2 runs (80 atoms): 45 to 281 s each on 16 vCPUs (AMD EPYC).", "PBEsol single point of a clean slab, with the search for lower states, in the DFT code (80 atoms): 314 s on 16 vCPUs (AMD EPYC).", "PBEsol states of a free atom in the DFT code (1 atoms): 12 s on 8 vCPUs (AMD EPYC).", "PBEsol points that settle a minimum, and its search for lower states, in the DFT code, 3 runs (81 atoms): 33 to 38 s each on one H100.", "PBEsol points that settle a saddle, and its search for lower states, in the DFT code, 4 runs (81 atoms): 32 to 53 s each on one H100.", "RPBE relaxation of a bulk metal in the DFT code (1 atoms): 8 s on 8 vCPUs (AMD EPYC).", "RPBE relaxation of a clean slab, 2 runs (80 atoms): 29 to 292 s each on 16 vCPUs (AMD EPYC).", "RPBE single point of a clean slab, with the search for lower states, in the DFT code (80 atoms): 360 s on 16 vCPUs (AMD EPYC).", "RPBE states of a free atom in the DFT code (1 atoms): 14 s on 8 vCPUs (AMD EPYC).", "RPBE points that settle a minimum, and its search for lower states, in the DFT code, 3 runs (81 atoms): 39 to 40 s each on one H100.", "RPBE points that settle a saddle, and its search for lower states, in the DFT code, 4 runs (81 atoms): 39 to 54 s each on one H100."]}